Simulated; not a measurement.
{"formula": "Cs2SnBr2F4", "space_group": "I4/mmm", "property": "effective masses", "method": {"name": "r²SCAN+rVV10 without spin–orbit coupling or phonons, as the bare bands' conductivity masses, averaged over each edge's carriers at 300 K", "program": "The DFT code and BoltzTraP2 26.3.1", "known_error": "In our tests against HSE06 with spin–orbit coupling, r²SCAN's mean masses were 8% off for the electrons of 12 semiconductors and 13% off for the holes of nine, which were mostly too light."}, "notes": ["A carrier's mass is the harmonic mean over directions.", "The distance to the next band is the least at one k-point, among the states within 0.1 eV of the edge.", "Spin–orbit coupling on its heavy atoms can change the masses markedly.", "Spin–orbit coupling splits a degenerate valence top, and can make the holes' density-of-states mass lighter.", "The remaining notes are on the crystal's structure and ground state.", "The gap of a halide in r²SCAN+rVV10 is typically 25 to 35% too narrow, by our tests.", "With spin–orbit coupling a gap in r²SCAN+rVV10 is usually too narrow, so it needn't be nearer the real one than the gap without."], "values": {"electron_mass_mₑ": 0.55, "electron_masses_by_direction_mₑ": {"in the ab plane": 0.97, "along c": 0.29}, "electron_density_of_states_mass_mₑ": 0.63, "effective_density_of_conduction_states_at_300_K_per_cm3": 1.2e+19, "conduction_bottom_at": "Γ", "distance_to_the_next_conduction_band_eV": 2.69, "hole_mass_mₑ": 2.1, "hole_masses_by_direction_mₑ": {"in the ab plane": 2.2, "along c": 1.9}, "hole_density_of_states_mass_mₑ": 3.8, "effective_density_of_valence_states_at_300_K_per_cm3": 1.8e+20, "valence_top_at": "Γ", "distance_to_the_next_valence_band_eV": 0.0}, "structure": {"cell": {"a": 7.182, "c": 8.587}, "sites": [["Cs", "4d", 0, 0.5, 0.25], ["Sn", "2a", 0, 0, 0], ["Br", "4e", 0, 0, 0.2986], ["F", "8h", 0.1959, 0.1959, 0]], "relaxed_in": "r²SCAN+rVV10", "starting_structure": "a calculated one from the Alexandria database"}, "ground_state": {"method": "r²SCAN+rVV10", "program": "dft", "energy_above_hull_meV_per_atom": 45, "magnetic_order": "none"}, "notes_on_the_results": {"notes": ["Two bands meet at the valence top, to within 5 meV."]}, "run_times": {"this_property": ["r²SCAN+rVV10 single point with band energies (9 atoms, 75 k-points, bands at 36 k-points): 15 s on 4 vCPUs (Intel Xeon).", "r²SCAN+rVV10 single point with band energies, 5 runs (9 atoms, 75 k-points): from 8 s to 12 s (both of those: bands at 320 k-points) on 16 vCPUs (Intel Xeon), summing to 53 s.", "BoltzTraP2, band interpolation and Boltzmann transport (9 atoms, 5 bands, 459 irreducible k-points): 11 s on 4 vCPUs (AMD EPYC).", "Together these used 16 vCPU-minutes."]}}